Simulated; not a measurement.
{"formula": "NiP", "space_group": "Cmc2_1", "property": "surface energy and work function", "of": {"face": "(0 0 1)", "terminations": ["half a plane of P, with P at 0.74 Å beneath it as cut", "half a plane of P, with 2 Ni at 0.80 Å beneath it as cut"]}, "method": {"name": "r²SCAN on a slab", "program": "dft", "known_error": "In our r²SCAN tests, work functions were 0.2 eV too low on average and up to 0.7 (37 faces of 16 crystals), and five elements' mean surface energies within 21% of measurement; compounds' are untested."}, "notes": ["The slab has no spin, so any moment that Ni would take up at the face is left out.", "The surface stress is rough: in our test on one face of a metal, it went from 0.8 to 1.9 N/m with the mesh and the thickness.", "The cut leaves half of one plane on each side, and a face that ends in a whole plane can have very different values.", "The slab's two sides differ, so its energy and stress are their means, and any pair of numbers is in the order of the terminations.", "The slab is bare and stoichiometric. A learned potential (PET-OMat) chose its cut and starting positions, from which r²SCAN relaxed it, with its middle held. A reconstruction may have been missed, and no other thickness was tried."], "structure": {"cell": {"a": 10.098, "b": 5.89, "c": 4.941}, "sites": [["Ni", "4a", 0, 0.0527, 0], ["Ni", "8b", 0.1463, 0.4437, 0.0303], ["P", "4a", 0, 0.3115, 0.3423], ["P", "8b", 0.1602, 0.1876, 0.6934]], "relaxed_in": "r²SCAN", "starting_structure": "a calculated one from the Materials Project", "slab": {"atoms": 36, "thickness_A": 14.8, "surface_cell": {"a": 5.85, "b": 5.85, "gamma": 119.5}}}, "values": {"mean_surface_energy_J_per_m2": 1.3, "work_function_eV": [5.27, 5.07], "mean_tensile_surface_stress_averaged_over_directions_N_per_m": 2.4, "outer_atoms_move_out_from_slab_middle_A": [{"P": -0.5}, {"P": 0.11}]}, "ground_state": {"method": "r²SCAN", "program": "dft", "energy_above_hull_meV_per_atom": 45, "magnetic_order": "none"}, "notes_on_the_results": {"notes": ["Relaxing forms new Ni–P bonds of 2.21 Å in place of severed ones.", "The cut breaks 26.9 Ni–P (2.25 to 2.35 Å), 10.1 Ni–Ni (2.55 to 2.56 Å) and 3.4 P–P (2.48 Å) bonds per nm², besides 3.4 Ni–P (2.94 Å) contacts, for the two new faces together.", "Another cut of this face gives 1.31 J/m², as the mean of its two sides.", "The remaining notes are on the crystal's structure and ground state.", "Another structure of this formula, a measured one (COD 1537574) in space group Pbca, lies 28 meV per atom below the crystal."]}, "run_times": {"this_property": ["The learned potential PET-OMat, first guess at the structure, which DFT may not use (12 atoms): 8 s on 4 vCPUs (AMD EPYC).", "The learned potential PET-OMat, screening and relaxations of candidate slabs, 3 runs (at most 112 atoms): from 87 s (1 face) to 5.4 min (13 faces) on 16 vCPUs (AMD EPYC), summing to 9.5 min.", "r²SCAN relaxation in a fixed cell, 5 runs (36 atoms, cell with vacuum): from 41 s (56 k-points, 5 steps) to 2.1 min (49 k-points, 7 steps) on 16 vCPUs, summing to 6.2 min.", "r²SCAN single point, 8 runs: from 23 s (12 atoms, 1,400 k-points) to 87 s (36 atoms, 100 k-points, cell with vacuum) on 16 vCPUs (AMD EPYC), summing to 7.1 min.", "Together these used 6.1 vCPU-hours.", "These runs were for 5 cuts of its faces together."]}}